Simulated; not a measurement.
{"formula": "Ba2Ag3In4Al", "space_group": "P-4m2", "property": "relaxed structure and formation energy", "method": {"name": "r²SCAN", "program": "dft", "known_error": "On alloys and other crystals with few anions or none in our tests, it missed measured formation enthalpies by 0.05 eV per atom and volumes by 1.5% on average. Its competing phases and elements may have used any of our builds. Put on one zero, their energies agreed within 0.13 meV per atom in nine of ten, but about one magnetic run in fifty ended in another state."}, "notes": ["A learned potential took the relaxation's first steps, and DFT finished it. No distortion of lower symmetry was looked for, except any that an order of spins or orbitals brings, so the crystal may be unstable against one.", "The hull is built from a list of measured and predicted phases of these elements, in the same method. Most of those were relaxed by a learned potential and then loosely by DFT, which in a few left the potential's cell as it was.", "In our tests the cohesive energies of 22 transition metals missed by 0.4 eV per atom on average, and a compound carries its elements' errors in proportion.", "The states at the Fermi level are averaged over about 0.1 eV.", "A label such as Ag1 counts that element's sites, in the structure's order.", "The formation energy is relative to bcc Ba, fcc Ag, tetragonal In and fcc Al.", "Our list of phases has no other structure of this formula, so none was compared."], "values": {"formation_energy_eV_per_atom": -0.37, "energy_above_hull_meV_per_atom": 52, "cohesive_energy_eV_per_atom": 2.96, "band_gap_eV": 0.0, "states_at_fermi_level_per_eV_per_atom": 0.47, "unenhanced_sommerfeld_coefficient_mJ_per_K2_per_mol_of_atoms": 1.11, "density_g_per_cm3": 6.72, "volume_Å3_per_atom": 26.78, "magnetic_order": "none", "dimensions_of_bonding": 3, "is_polar": false, "nearest_neighbours_Å": {"Ag–In": 2.82, "In–Al": 2.82, "Ba–Ag": 3.63}, "neighbours": {"Ba": "6 Ag (4 at 3.63 and 2 at 3.79 Å), 8 In (4 at 3.64 and 4 at 3.83 Å) and 2 Al at 3.79 Å", "Ag1": "4 In at 2.82 Å, 4 Al at 3.35 Å and 4 Ba at 3.79 Å [distorted cuboctahedron]", "Ag2": "5 In (1 at 2.82 and 4 at 2.87 Å) and 4 Ba at 3.63 Å", "In1 and In2": "4 Ag at 2.87 Å, 4 In at 3.35 Å and 4 Ba at 3.83 Å [distorted cuboctahedron]", "In3": "3 Ag at 2.82 Å, 2 Al at 2.82 Å and 4 Ba at 3.64 Å", "Al": "4 In at 2.82 Å, 4 Ag at 3.35 Å and 4 Ba at 3.79 Å [distorted cuboctahedron]"}, "lowest_mixture_of_other_formulas": [{"formula": "BaAgIn3", "space_group": "I4mm", "share_of_atoms": 0.333, "formation_energy_eV_per_atom": -0.47, "structure_is_from": "OQMD"}, {"formula": "BaIn2", "space_group": "Imma", "share_of_atoms": 0.3, "formation_energy_eV_per_atom": -0.655, "structure_is_from": "the Materials Project"}, {"formula": "BaAg3Al2", "space_group": "Cmcm", "share_of_atoms": 0.2, "formation_energy_eV_per_atom": -0.292, "structure_is_from": "OQMD"}, {"formula": "Ag4Al", "space_group": "P2_13", "share_of_atoms": 0.167, "formation_energy_eV_per_atom": -0.062, "structure_is_by_analogy": true}], "energy_above_that_mixture_meV_per_atom": 52}, "structure": {"cell": {"a": 4.735, "c": 11.945}, "sites": [["Ba", "2g", 0, 0.5, 0.248], ["Ag", "1a", 0, 0, 0], ["Ag", "2g", 0, 0.5, 0.6351], ["In", "1c", 0.5, 0.5, 0.5], ["In", "1d", 0, 0, 0.5], ["In", "2g", 0, 0.5, 0.8714], ["Al", "1b", 0.5, 0.5, 0]], "relaxed_in": "r²SCAN", "before_relaxation": {"source": "a calculated one from the Alexandria database", "space_group": "P-4m2", "cell": {"a": 4.796, "c": 11.948}, "sites": [["Ba", "2g", 0, 0.5, 0.2464], ["Ag", "1a", 0, 0, 0], ["Ag", "2g", 0, 0.5, 0.6352], ["In", "1c", 0.5, 0.5, 0.5], ["In", "1d", 0, 0, 0.5], ["In", "2g", 0, 0.5, 0.8708], ["Al", "1b", 0.5, 0.5, 0]]}}, "notes_on_the_results": {"notes": ["No lower state came from starting with parallel spins."]}, "run_times": {"relaxation_and_ground_state": ["The learned potential PET-MAD, first guess at the structure, which DFT may not use (10 atoms): 13 s on 4 vCPUs (AMD EPYC).", "r²SCAN single point, 5 runs (10 atoms): from 14 s (128 k-points, light settings) to 31 s (384 k-points) on 4 vCPUs (AMD EPYC), summing to 1.7 min.", "r²SCAN relaxation (10 atoms, 144 k-points, 4 steps): 9 s on 16 vCPUs (AMD EPYC).", "r²SCAN single point with band energies (10 atoms, 196 k-points, bands at 104 k-points): 17 s on 16 vCPUs (AMD EPYC).", "Together these used 15 vCPU-minutes."]}}